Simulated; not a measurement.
{"formula": "Rb3NaMn2Br9", "space_group": "P-3m1", "property": "magnetocrystalline anisotropy and orbital moments", "method": {"name": "r²SCAN with spin–orbit coupling, by second variation with a local stand-in for r²SCAN's exchange–correlation kernel in the spins' response", "program": "dft", "known_error": "On 20 ferromagnetic metals in our tests, given their measured structures and orders, it had the measured easy direction for 15 and the anisotropy constant within a factor of two for 10, but another order can reverse its sign."}, "notes": ["These values belong to the calculated collinear order, which may well not be the real one, and another order would have others.", "The finest k-mesh has 800 points, with 245 empty bands and a smearing of 0.1 eV.", "An element's sites are numbered as they come in the structure.", "The remaining notes are on the crystal's structure and ground state.", "r²SCAN+U+rVV10 can choose the wrong magnetic order, or give one to a crystal that really has none."], "caution": "The crystal's structure or ground state is in some doubt; see the notes after the results.", "structure": {"cell": {"a": 7.528, "c": 9.319}, "sites": [["Rb", "1a", 0, 0, 0], ["Rb", "2d", "1/3", "2/3", 0.341], ["Na", "1b", 0, 0, 0.5], ["Mn", "2d", "1/3", "2/3", 0.8322], ["Br", "3e", 0.5, 0, 0], ["Br", "6i", 0.1709, 0.8291, 0.6806]], "relaxed_in": "r²SCAN+U+rVV10 (U = 1.7 eV on Mn)", "starting_structure": "a calculated one from the Alexandria database"}, "values": {"anisotropy_constant_MJ_per_m3": null}, "ground_state": {"method": "r²SCAN+U+rVV10", "program": "dft", "energy_above_hull_meV_per_atom": 31, "magnetic_order": "ferromagnetic", "kind_of_order_is_decided_in_this_method": false}, "notes_on_the_results": {"notes": ["None of the figures below is given as a value, since it is an oxide or a halide that comes out as a metal, which is often false and then spoils the anisotropy.", "Spin–orbit coupling is added to the collinear state by second variation. In r²SCAN the spin moments within atomic spheres are Mn 4.18 μB. This calculation leaves out the U, so its moments and gap differ from the ground state's. The net spin moment gives μ₀M = 0.23 T.", "The easy axis comes out as c. Spins at right angles to it, along a, cost 0.0361 meV per magnetic atom more, so K = 0.0253 MJ/m³, to within about 0.0072 from the k-points and their smearing.", "Orbital moments within atomic spheres, in second variation, with the spins along c and then along a, and positive where parallel to the atom's spin: Mn 0.017 and 0.016; Br1 0.006 and 0.005; Br2 −0.003 and −0.003 μB.", "The remaining notes are on the crystal's structure and ground state.", "The magnetic order is undecided, since the lowest states are too close to rank with confidence.", "The Mn ions lie on a symmetry axis and, by a rough count from the net moment, may have their d level partly filled, and no run started from a Jahn–Teller distortion that alternates from ion to ion. So r²SCAN+U+rVV10 could have missed a gap that needs such a distortion, or an order of the orbitals or charges.", "The ground state's Fermi level lies about 0.2 eV below a gap of about 3.0 eV, with 1 hole between them for every 15 atoms.", "The crystal comes out as a metal with its U, which suits insulators: a U favours moments, and an order of charges or orbitals that would open a gap can be missed."]}, "run_times": {"this_property": ["r²SCAN single point with force-theorem magnetic anisotropy, 2 runs (15 atoms, 100 k-points, spin-polarised): 92 s and 3.6 min (800-point k-mesh for the non-self-consistent bands) on 16 vCPUs (Intel Xeon).", "pymatgen, Ewald sums of magnetic dipoles: 1 s on 4 vCPUs (AMD EPYC).", "Together these used 82 vCPU-minutes."]}}